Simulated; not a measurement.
{"reaction": "GaMe2(NHMe) → GaHMe2 + HN=CH2", "what": "β-Hydride elimination from NHMe in dimethyl(methylamido)gallium, in the gas", "ligands": {"Me": "methyl", "NHMe": "methylamido"}, "about": "Each species is calculated as one uncharged molecule in vacuum, in its lowest form found, whatever its form in a real solid, liquid or vapour. Molecules are chosen to fill series, and some have never been made.", "series": ["β-Hydride elimination from NHMe in MMe2(NHMe), in the gas", "β-Hydride elimination from X in GaMe2X, in the gas", "β-Hydride elimination from NHMe in Ga(NHMe)Z2, in the gas"], "method": {"program": "The DFT code, in Gaussian basis sets, with all electrons and scalar relativity (X2C).", "structures": "Shapes, conformers and spins were searched with the learned potential OrbMol-v2. The lowest few of each spin were then relaxed in PBE0-D3(BJ), which also gave the harmonic vibrations. That used x2c-TZVPPall on C and H, and the energies' basis on other atoms.", "energies": "Single points on those structures, each with a search for lower electronic states, in x2c-TZVPPall (quadruple zeta from K on) with added diffuse functions, and with no counterpoise correction. Open shells are unrestricted, and so is a singlet where that lowers it. Each species has the spin that is lowest in ωB97M-V, which is the main method. ωB97M(2) is a double hybrid.", "CCSD(T)": "On restricted Hartree–Fock orbitals, in x2c-TZVPPall, plus MP2's change on going to x2c-QZVPPall with added diffuse functions. Hf to Hg instead have cc-pwCVTZ-PP and cc-pwCVQZ-PP, with core potentials. The valence is correlated, with any shells just under it, and the rest is frozen. It isn't extrapolated to a complete basis.", "thermal_terms": "An ideal gas at 1 bar, of rigid rotors with PBE0-D3(BJ)'s unscaled harmonic vibrations. The entropy of modes under about 100 cm⁻¹ is damped by Grimme's formula. Only one conformer counts, so entropies and free energies of floppy molecules are rough. All the methods share these terms, and the spin–orbit shift.", "charges_and_bond_orders": "Intrinsic charges and spin populations come from the DFT code's own form of intrinsic atomic orbitals, and bond orders are Wiberg–Mayer indices in similar orbitals.", "spin_orbit_coupling": "Only degenerate radicals' first-order lowering is counted, from their PBE0 orbitals, or for a free atom from the DFT code's built-in PBE atom."}, "check_against_measurements": "This kind of step is unchecked, as the check had no such case. On 16 measured enthalpies of reductive elimination (of H2, CH4, SiH4 or a halogen, mostly from groups 13 and 14), ωB97M-V is off by a mean of 11 kJ/mol (3.7%), and passes the marks that were set beforehand.", "check_of_the_search": "Of 139 random reactions that were searched again, with 2.5 times the effort and other random starts, 0 of 263 species and 2 of 32 saddles came out over 4 kJ/mol lower. The largest fall in a barrier was 41 kJ/mol (13%). The reaction enthalpies moved by a mean of 0.1 kJ/mol (0.04%). That leaves out 1 whose repeat hadn't ended.", "products_less_reactants": {"enthalpy_at_298_K_kJ_per_mol": {"ωB97M-V": 154.4, "PBE0-D3(BJ)": 167.2, "r²SCAN-D4": 163.5, "ωB97M(2)": 158.9, "CCSD(T)": 157.0}, "agreement": "The 5 values agree on its sign. They span 13 kJ/mol, or 8% of ωB97M-V's.", "its_parts_kJ_per_mol": {"ωB97M-V electronic energy": 173.3, "spin–orbit shift": 0.0, "PBE0-D3(BJ) zero-point energy": -21.1, "heating to 298 K": 2.2}, "PBE0-D3(BJ)_entropy_at_298_K_J_per_mol_K": 156, "ωB97M-V_Gibbs_energy_at_1_bar_kJ_per_mol": {"298 K": 108, "500 K": 76, "700 K": 45}, "D3(BJ)_dispersion's_part_of_PBE0's_value_kJ_per_mol": 7.4}, "barrier": {"path": "One step, in the reactant's spin, in which a hydrogen moves from the ligand's β carbon to the centre, through a four-membered ring. No other mechanism was searched, and one may be faster.", "search": "It's the lowest found in 16 tries with the learned potential OrbMol-v2, refined in PBE0-D3(BJ). It was followed downhill to both sides in PBE0-D3(BJ) too.", "check_against_measurements": "This reaction counts as unchecked, as the check had too few cases like it. A check on 9 measured activation energies (of β-hydride elimination from alkyls of B, Al and Ga, and of the decay of SiH4, Si2H6 and GeH4) missed its marks, as only 5 gave a saddle in PBE0. With ωB97M-V added for such saddles, 9 of the same cases give one, and ωB97M-V is off by a mean of 10 kJ/mol (6.3%), and most on Si2H6, whose saddle lies under its products. Its changes between like molecules are 83% off, and too few are clear for a verdict.", "from_the_separate_reactants_to_the_saddle_without_tunnelling": {"enthalpy_at_298_K_kJ_per_mol": {"ωB97M-V": 163.7, "PBE0-D3(BJ)": 159.9, "r²SCAN-D4": 147.3, "ωB97M(2)": 166.1, "CCSD(T)": 164.4}, "agreement": "The 5 values agree on its sign. They span 19 kJ/mol, or 12% of ωB97M-V's.", "its_parts_kJ_per_mol": {"ωB97M-V electronic energy": 178.2, "spin–orbit shift": 0.0, "PBE0-D3(BJ) zero-point energy": -12.0, "heating to 298 K": -2.6}, "PBE0-D3(BJ)_entropy_at_298_K_J_per_mol_K": -15, "ωB97M-V_Gibbs_energy_at_1_bar_kJ_per_mol": {"298 K": 168, "500 K": 170, "700 K": 172}, "D3(BJ)_dispersion's_part_of_PBE0's_value_kJ_per_mol": -1.9}, "saddle_in_PBE0-D3(BJ)": {"imaginary_wavenumber_cm⁻¹": 491, "breaking": [{"bond": "C–H", "length_Å": 1.78, "order": 0.25}, {"bond": "Ga–N", "length_Å": 2.117, "order": 0.44}], "forming": [{"bond": "Ga–H", "length_Å": 1.685, "order": 0.57}], "moving_hydrogen's_intrinsic_charge_e": -0.15, "centre's_intrinsic_charge_e": 0.78, "atoms_Å": "Ga 0.000 0.000 0.000; C 0.811 -0.988 -1.474; H 1.073 -1.997 -1.151; H 1.722 -0.491 -1.811; H 0.127 -1.063 -2.321; C -1.450 -0.405 1.254; H -1.561 0.388 1.994; H -2.394 -0.499 0.716; H -1.256 -1.345 1.773; C 1.417 1.713 0.695; N 1.551 0.560 1.327; H 1.982 1.855 -0.222; H 1.075 2.628 1.179; H -0.053 1.656 -0.306; H 1.126 0.605 2.248"}}, "rates": {"method": "Transition-state theory for this one path, with no tunnelling or recrossing. It's capped where the step or its reverse would outrun the collisions of hard spheres 5 Å across. It's the forward rate alone, in the high-pressure limit, so a small molecule at a reactor's pressure can be far slower, and a surface far faster. The rates aren't checked against measurements, and an error of 10 kJ/mol changes one 8-fold at 300 °C. The methods share their entropies, whose error can be tenfold too, and isn't in the spread.", "200 °C": {"log10_of_the_rate_per_s": {"ωB97M-V": -5.8, "PBE0-D3(BJ)": -5.3, "r²SCAN-D4": -3.9, "ωB97M(2)": -6.0, "CCSD(T)": -5.8}, "spread_across_methods_in_powers_of_ten": 2.1, "in_ωB97M-V": {"set_by": "the saddle", "ΔH_kJ_per_mol": 163, "log10_of_the_prefactor_of_exp(−ΔH/RT)_per_s": 12.2}}, "300 °C": {"log10_of_the_rate_per_s": {"ωB97M-V": -2.5, "PBE0-D3(BJ)": -2.1, "r²SCAN-D4": -1.0, "ωB97M(2)": -2.7, "CCSD(T)": -2.5}, "spread_across_methods_in_powers_of_ten": 1.7, "in_ωB97M-V": {"set_by": "the saddle", "ΔH_kJ_per_mol": 163, "log10_of_the_prefactor_of_exp(−ΔH/RT)_per_s": 12.3}}, "400 °C": {"log10_of_the_rate_per_s": {"ωB97M-V": -0.2, "PBE0-D3(BJ)": 0.1, "r²SCAN-D4": 1.1, "ωB97M(2)": -0.4, "CCSD(T)": -0.2}, "spread_across_methods_in_powers_of_ten": 1.5, "in_ωB97M-V": {"set_by": "the saddle", "ΔH_kJ_per_mol": 162, "log10_of_the_prefactor_of_exp(−ΔH/RT)_per_s": 12.4}}}, "species": [{"species": "GaMe2(NHMe)", "name": "dimethyl(methylamido)gallium", "formula": "C3H10GaN", "spin": "singlet", "starts_relaxed": {"by the learned potential": 24, "by DFT, until clearly higher": 1}, "in_PBE0-D3(BJ)": {"bonds_to_the_centre": [{"ligand": "Me", "count": 2, "distances_Å": {"Ga–C": 1.956}, "bond_order": 0.88, "relaxed_force_constant_N_per_m": 235, "ligand's_intrinsic_charge_e": -0.3}, {"ligand": "NHMe", "count": 1, "distances_Å": {"Ga–N": 1.818}, "bond_order": 1.03, "relaxed_force_constant_N_per_m": 358, "ligand's_intrinsic_charge_e": -0.31}], "angles_degrees": {"C–Ga–C": [127], "C–Ga–N": [116, 117]}, "centre's_charge_e": {"intrinsic": 0.92, "Bader": 1.41}, "dipole_moment_D": 0.18, "highest_filled_level_eV": -6.37, "orbital_gap_eV": 6.03, "zero_point_energy_kJ_per_mol": 329.7, "entropy_at_298_K_J_per_mol_K": 393, "strongest_harmonic_infrared_bands_[cm⁻¹,km/mol]": [[478, 76], [625, 60], [773, 58], [1151, 92], [2995, 119]], "atoms_Å": "Ga 0.000 0.000 0.000; C 0.531 -0.610 -1.781; H -0.023 -1.500 -2.082; H 1.597 -0.844 -1.806; H 0.350 0.172 -2.523; C -1.378 -0.766 1.154; H -1.471 -0.218 2.092; H -2.348 -0.754 0.651; H -1.148 -1.808 1.386; C 1.941 2.193 0.000; N 0.892 1.445 0.648; H 2.881 2.182 0.566; H 1.670 3.243 -0.165; H 2.154 1.761 -0.980; H 0.660 1.800 1.562"}}, {"species": "GaHMe2", "name": "hydridodimethylgallium", "formula": "C2H7Ga", "spin": "singlet", "starts_relaxed": {"by the learned potential": 16, "by DFT, until clearly higher": 1}, "in_PBE0-D3(BJ)": {"bonds_to_the_centre": [{"ligand": "H", "count": 1, "distances_Å": {"Ga–H": 1.565}, "bond_order": 0.92, "relaxed_force_constant_N_per_m": 216, "ligand's_intrinsic_charge_e": -0.18}, {"ligand": "Me", "count": 2, "distances_Å": {"Ga–C": 1.959}, "bond_order": 0.9, "relaxed_force_constant_N_per_m": 232, "ligand's_intrinsic_charge_e": -0.31}], "angles_degrees": {"C–Ga–C": [121], "C–Ga–H": [119, 121]}, "centre's_charge_e": {"intrinsic": 0.8, "Bader": 1.27}, "dipole_moment_D": 0.6, "highest_filled_level_eV": -7.66, "orbital_gap_eV": 6.71, "zero_point_energy_kJ_per_mol": 203.4, "entropy_at_298_K_J_per_mol_K": 322, "strongest_harmonic_infrared_bands_[cm⁻¹,km/mol]": [[562, 59], [742, 66], [774, 87], [785, 68], [1936, 252]], "atoms_Å": "Ga 0.000 0.000 0.000; H -0.728 -0.701 -1.194; C -0.980 1.199 1.199; H -0.917 0.829 2.226; H -0.518 2.190 1.194; H -2.031 1.305 0.932; C 1.911 -0.339 0.271; H 2.302 0.150 1.163; H 2.475 0.019 -0.595; H 2.100 -1.412 0.346"}}, {"species": "HN=CH2", "name": "methanimine", "formula": "CH3N", "smiles": "C=N", "spin": "singlet"}], "run_times": ["search over shapes, conformers and spins, with the learned potential OrbMol-v2, 3 runs (5 to 15 atoms): 16 to 57 s each on 4 vCPUs (AMD EPYC, Intel Xeon).", "PBE0-D3(BJ) relaxations and vibrations, in the DFT code, 3 runs (5 to 15 atoms): 31 to 210 s each on 4 vCPUs (AMD EPYC).", "single points in four functionals, with PBE0's charges and bond orders, in the DFT code, 4 runs (5 to 15 atoms): 21 to 119 s each on 4 vCPUs (AMD EPYC).", "CCSD(T) in a triple-zeta basis, and MP2 in a quadruple-zeta one, in the DFT code, 2 runs (15 atoms): 67 to 72 s each on 16 vCPUs (AMD EPYC).", "CCSD(T) in a triple-zeta basis, and MP2 in a quadruple-zeta one, in the DFT code (10 atoms): 27 s on 8 vCPUs (AMD EPYC).", "CCSD(T) in a triple-zeta basis, and MP2 in a quadruple-zeta one, in the DFT code (5 atoms): 10 s on 4 vCPUs (AMD EPYC).", "search for the saddle point, with the learned potential OrbMol-v2 (15 atoms): 157 s on 4 vCPUs (AMD EPYC).", "PBE0-D3(BJ) saddle search and vibrations, in the DFT code (15 atoms): 501 s on 4 vCPUs (AMD EPYC)."]}